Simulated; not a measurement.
{"formula": "Ag2MnSnBr6", "space_group": "R-3", "property": "effective masses", "method": {"name": "r²SCAN+U+rVV10 without spin–orbit coupling or phonons, as the bare bands' conductivity masses, averaged over each edge's carriers at 300 K", "program": "The DFT code and BoltzTraP2 26.3.1", "known_error": "We have no test on magnets, whose masses depend strongly on the functional and the U."}, "notes": ["A carrier's mass is the harmonic mean over directions.", "The distance to the next band is the least at one k-point, among the states within 0.1 eV of the edge.", "The masses are averaged over magnetic domains.", "Spin–orbit coupling on its heavy atoms can change the masses markedly.", "The moments are held in their order, which a real crystal may have lost at 300 K. Another order, even of nearly the same energy, can halve or double a heavy mass.", "These masses can depend strongly on the U, and with the same U two codes differed by a quarter in one of our tests. Real carriers in such a crystal may hop as small polarons, which are left out.", "The remaining notes are on the crystal's structure and ground state.", "In our tests on five chlorides and bromides, the gap in r²SCAN with a U was up to 1.5 eV too narrow.", "r²SCAN+U+rVV10 can choose the wrong magnetic order, or give one to a crystal that really has none."], "caution": "The crystal's structure or ground state is in some doubt; see the notes after the results.", "structure": {"cell": {"a": 6.986, "c": 19.977}, "sites": [["Ag", "6c", 0, 0, 0.3274], ["Mn", "3a", 0, 0, 0], ["Sn", "3b", 0, 0, 0.5], ["Br", "18f", 0.0002, 0.3139, 0.9211]], "relaxed_in": "r²SCAN+U+rVV10 (U = 1.7 eV on Mn)", "starting_structure": "a calculated one from the Alexandria database"}, "values": {"electron_mass_mₑ": 1.3, "electron_masses_by_direction_mₑ": {"in the ab plane": 1.1, "along c": 1.9}, "electron_density_of_states_mass_mₑ": 3.7, "effective_density_of_conduction_states_at_300_K_per_cm3": 1.8e+20, "distance_to_the_next_conduction_band_of_its_spin_eV": 0.08, "hole_mass_mₑ": 2.4, "hole_masses_by_direction_mₑ": {"in the ab plane": 2.5, "along c": 2.3}, "hole_density_of_states_mass_mₑ": 4.3, "effective_density_of_valence_states_at_300_K_per_cm3": 2.3e+20, "distance_to_the_next_valence_band_of_its_spin_eV": 0.01}, "ground_state": {"method": "r²SCAN+U+rVV10", "program": "dft", "energy_above_hull_meV_per_atom": 43, "magnetic_order": "antiferromagnetic"}, "notes_on_the_results": {"notes": ["The magnetic cell is twice as large as the crystal's primitive cell. That folds the bands, so the next band can be the same one, brought from another wavevector.", "The remaining notes are on the crystal's structure and ground state.", "The crystal's relaxation moved far from the starting structure.", "The crystal's relaxation began in space group R3 with 10 atoms in the primitive cell, and ended within 0.03 Å of the higher symmetry of space group R-3."]}, "run_times": {"this_property": ["r²SCAN+U+rVV10 single point with band energies, 6 runs (20 atoms, 100 k-points, spin-polarised): from 63 s (bands at 1 k-point) to 5.3 min (bands at 320 k-points) on 16 vCPUs, summing to 13 min.", "BoltzTraP2, band interpolation and Boltzmann transport (20 atoms, 20 bands, 587 irreducible k-points): 13 s on 4 vCPUs (AMD EPYC).", "Together these used 3.6 vCPU-hours."]}}